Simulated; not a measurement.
{"formula": "Mo2TeS3", "space_group": "P3m1", "property": "dielectric response", "method": {"name": "r²SCAN perturbation theory for the field, and r²SCAN+rVV10 finite displacements for the vibrations, at 0 K", "program": "dft", "known_error": "In our tests against measurements, in r²SCAN, electronic permittivities over 5, in transition metals' compounds, were typically 16% too high (12 crystals), and static ones under 20 in those compounds were 13% off (10, mostly measured at room temperature)."}, "notes": ["The indices and the reflectance, at normal incidence, hold well below the gap and above the vibrations, and the polarisability is by Clausius and Mossotti's relation. A single permittivity is a mean over directions, and the single index and the reflectance follow from the mean electronic permittivity. The principal indices are listed lowest first, and the birefringence is their spread.", "Tensors have x along a and y in the plane of a and b, and a Born tensor is that of the atom at its site's listed position, with a row for each direction of the field. An element's sites are numbered in the structure's order.", "The listed frequencies are harmonic, at Γ and transverse, with each degenerate set given once. Stability away from Γ wasn't calculated.", "The static permittivity is for a cell that keeps its shape, so it leaves out any part from a piezoelectric strain.", "The values leave out spin–orbit coupling."], "caution": "Some of these results are doubtful; see the notes after them.", "values": {"static_permittivity": 14.1, "electronic_permittivity": 13.5, "ionic_permittivity": 0.57, "refractive_index": 3.67, "principal_refractive_indices": [2.598, 4.106, 4.106], "birefringence": 1.509, "reflectance_below_the_gap": 0.327, "electronic_polarisability_Å3_per_formula_unit": 22.8, "static_permittivity_tensor": [[17.7, 0, 0], [0, 17.7, 0], [0, 0, 6.83]], "electronic_permittivity_tensor": [[16.9, 0, 0], [0, 16.9, 0], [0, 0, 6.75]], "born_charges_e": [{"site": "Mo1", "mean": -0.75, "tensor": [[-0.76, 0, 0], [0, -0.76, 0], [0, 0, -0.73]]}, {"site": "Mo2", "mean": -1.77, "tensor": [[-2.31, 0, 0], [0, -2.31, 0], [0, 0, -0.69]]}, {"site": "Te", "mean": 1.39, "tensor": [[1.83, 0, 0], [0, 1.83, 0], [0, 0, 0.5]]}, {"site": "S1", "mean": 0.35, "tensor": [[0.48, 0, 0], [0, 0.48, 0], [0, 0, 0.1]]}, {"site": "S2", "mean": 0.46, "tensor": [[0.38, 0, 0], [0, 0.38, 0], [0, 0, 0.6]]}, {"site": "S3", "mean": 0.33, "tensor": [[0.39, 0, 0], [0, 0.39, 0], [0, 0, 0.22]]}], "infrared_active_frequencies_cm-1": [29, 51, 164, 235, 276, 346, 367, 407, 430, 456], "permittivity_that_each_adds": [0.0, 0.0, 0.4, 0.01, 0.0, 0.12, 0.03, 0.0, 0.0, 0.01], "other_optical_frequencies_cm-1": [], "highest_polar_longitudinal_frequency_cm-1": 457}, "structure": {"cell": {"a": 3.259, "c": 12.854}, "sites": [["Mo", "1a", 0, 0, 0], ["Mo", "1b", "1/3", "2/3", 0.4737], ["Te", "1a", 0, 0, 0.624], ["S", "1a", 0, 0, 0.3572], ["S", "1b", "1/3", "2/3", 0.1192], ["S", "1b", "1/3", "2/3", 0.8811]], "relaxed_in": "r²SCAN+rVV10", "starting_structure": "a calculated one from the Materials Project"}, "ground_state": {"method": "r²SCAN+rVV10", "program": "dft", "energy_above_hull_meV_per_atom": 55, "magnetic_order": "none"}, "notes_on_the_results": {"notes": ["The least direct gap is only 0.89 eV in r²SCAN+rVV10, whose gaps are usually too narrow, so the electronic permittivity and the figures that grow with it may be too large. In our tests r²SCAN's ε∞ was 7% above measurement in GaAs, but 29% in Cu₂O, whose band edge has d states.", "Of the 0.57 that the ions add to the mean permittivity, 0.40 comes from the vibration at 164 cm⁻¹ (kinetic energy 48% Te, 28% Mo and 24% S) and 0.12 from that at 346 cm⁻¹ (64% S and 35% Mo). The polar vibrations' mean frequency, weighted by what each adds and taken over inverse squares, is 187 cm⁻¹. That leaves out those under 164 cm⁻¹, which together add under 0.01.", "The lowest optical vibration's kinetic energy is 51% Mo, 29% S and 20% Te, and the highest one's 61% S and 39% Mo.", "With so narrow a gap the electronic permittivity can be far off.", "The remaining notes are on the crystal's structure and ground state.", "Learned potentials relaxed some other structures of this formula and put them higher, and DFT didn't calculate them, so one may still be lower.", "In r²SCAN+rVV10, a gap as narrow as this crystal's is often half the real one, or less."]}, "run_times": {"this_property": ["r²SCAN+rVV10 finite-difference Γ-point phonons with their ground state (6 atoms, 225 k-points): 51 s on 16 vCPUs (Intel Xeon).", "r²SCAN DFPT permittivity and Born charges with their ground state (6 atoms, 225 k-points, further k-points of its own for the field's response): 17 s on 16 vCPUs (Intel Xeon).", "Together these used 18 vCPU-minutes."]}}